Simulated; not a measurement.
{"formula": "MgBeSn2As4", "space_group": "I-4", "property": "point defect", "of": {"defect": "Be vacancy"}, "method": {"name": "HSE06 supercell at one k-point, with the atoms held where r²SCAN+rVV10 left them after a search in PBEsol, and corrected for its size", "program": "VASP 6.6.1, with our DFT code for the band gap and the permittivities, our DFT code for the step to the valence-band top, and pydefect 0.10.1 for the correction", "known_error": "This sort of defect wasn't checked systematically, but donors' levels deeper than 0.1 eV were 0.3 eV from measured ones on average, and anion vacancies' 0.5 eV. Any check of this hybrid's levels against measurement, here or in the notes, used r²SCAN's step from the supercell's highest filled level to the valence-band top. None was repeated with the hybrid's own step, which is used here. That step is calculated in our DFT code, and is taken to be the same in VASP."}, "notes": ["Charges from +2 to −2 were calculated, in a supercell of 48 atoms whose images lie 10.9 Å apart. There, at one mean-value k-point, away from Γ, VASP relaxed 20 defect structures with PBEsol, and then, with r²SCAN+rVV10, the best at each charge that the defect held. A relaxation stops, often at its first step in the second functional, once it is predicted to gain under 4 meV more in the first or 8 meV in the second, and that gain is counted. One that runs out of steps may have up to 50 meV left. The size correction (after Kumagai and Oba) uses a static permittivity of 13.0 to 13.3 by axis.", "At a charge of 0 or above, the vacancy's holes can bond the anions around it in many ways. So further starting structures brought those anions together, or moved one towards the empty site. The most promising new structures, if any, were also relaxed in r²SCAN+rVV10, and count where it finds them clearly lower. A still lower one isn't ruled out.", "The remaining notes are on the crystal's structure and ground state.", "With spin–orbit coupling a gap in r²SCAN+rVV10 is usually too narrow, so it needn't be nearer the real one than the gap without."], "caution": "Some of these results are doubtful; see the notes after them.", "values": {"host_band_gap_eV": 1.27, "stable_charges": [1, 0, -2], "further_charges_may_be_stable": true, "transition_levels": [{"charges": "+1/0", "above_valence_band_eV": 0.42, "below_conduction_band_eV": 0.85}, {"charges": "0/-2", "above_valence_band_eV": 0.53, "below_conduction_band_eV": 0.73}]}, "structure": {"cell": {"a": 5.787, "c": 11.729}, "sites": [["Mg", "2a", 0, 0, 0], ["Be", "2c", 0, 0.5, 0.25], ["Sn", "2b", 0, 0, 0.5], ["Sn", "2d", 0, 0.5, 0.75], ["As", "8g", 0.2217, 0.273, 0.1341]], "relaxed_in": "r²SCAN+rVV10", "starting_structure": "a calculated one from the Open Quantum Materials Database"}, "ground_state": {"method": "r²SCAN+rVV10", "program": "our DFT code", "energy_above_hull_meV_per_atom": 23, "magnetic_order": "none"}, "notes_on_the_results": {"notes": ["VASP then ran HSE06 on five of the defect's structures and on the perfect cell, with the atoms held. Those are the states that were stable in r²SCAN or might become so, and the hybrid hasn't tested any other charge. The valence-band top is the perfect cell's highest level, moved by HSE06's own step from its k-point to the true top, and the gap of 1.3 eV is HSE06's by our DFT code. These values leave out spin–orbit coupling, which narrows the ground state's gap by 0.10 eV. The step from the perfect cell's highest filled level to the valence-band top is 0.43 eV, by two HSE06 runs in our DFT code on r²SCAN+rVV10's structures: the perfect supercell at its one k-point, and the crystal's own cell on a k-mesh. Having only one k-point shifts that level, usually downwards through the exact exchange, and counting the step from it cancels that error.", "A hybrid can put a charge's structures and spins in another order than r²SCAN+rVV10 does, and tends to favour bonds between anions. So any other one that r²SCAN+rVV10 had relaxed was to be repeated too, if by r²SCAN+rVV10's differences of energy it would come within 0.2 eV of being stable in HSE06, or within 0.8 eV where it has more such bonds than r²SCAN+rVV10's choice. None came so near.", "As the Fermi level rises through the gap, the defect's charge goes from +1 to 0, then −2. (+1/0) lies 0.42 eV above the valence-band top and 0.85 eV below the conduction-band bottom. (0/−2) lies 0.53 eV above the valence-band top and 0.73 eV below the conduction-band bottom. It takes more than one electron at once, but there the charge −1 lies 0.05 eV higher, so near that a negative U isn't shown.", "Counting from the valence-band top, the study from r²SCAN+rVV10's energies, in the same gap, has (+1/0) at 0.38 eV; (0/−2) at 0.48 eV.", "At a charge of −2, its 4 nearest As (at first 2.28 Å away) move about 0.15 Å inwards. At a charge of 0, one As atom nearby moves 2.1 Å, into the empty site, and then has 3 As at 2.47 to 2.50 Å. At a charge of +1, with one unpaired electron and 56% of the atoms' spin on two Sn and one As, one As atom nearby moves 2.1 Å, into the empty site, and then has 3 As at 2.49 Å.", "At a charge of 0 and +1 it has in effect become As on Be's site beside a vacancy of As. No barrier to that change was calculated, so a plain vacancy may persist, with other levels. Only the nearest neighbours are listed, so longer bonds may be left out.", "The remaining notes are on the crystal's structure and ground state.", "At its size, the gap in r²SCAN+rVV10 is typically 20 to 40% too narrow, by our tests, and can be under half the real one."]}, "run_times": {"this_property": ["Our DFT code, r²SCAN single point, 2 runs (8 atoms): 7 s (200 k-points) and 8 s (4×4×4 k-mesh) on 4 vCPUs.", "Our DFT code, r²SCAN single point with band energies, 2 runs (8 atoms, 128 k-points): 10 s (bands at 8 k-points) and 16 s (bands at 97 k-points) on 4 vCPUs.", "Our DFT code, HSE06 single point with band energies (8 atoms, 75 k-points, bands at 2 k-points): 49 s on 16 vCPUs (AMD EPYC).", "Our DFT code, r²SCAN single point with band energies (8 atoms, 5×5×5 k-mesh, bands at 4 k-points): 8 s on 4 vCPUs (Intel Xeon 6975P-C).", "Our DFT code, r²SCAN DFPT Γ-point phonons, permittivity and Born charges with their ground state (8 atoms, 128 k-points, 9×9×9 k-mesh for the density and further k-points of its own for the field's response): 9.2 min on 4 vCPUs (Intel Xeon Platinum 8259CL).", "pydefect, finite-size charge corrections, 22 runs: 2 to 3 s each on 4 vCPUs (AMD EPYC), summing to 52 s.", "Our DFT code, HSE06 single point of the perfect supercell for the step to the valence-band top (48 atoms, 1 k-point): 26 s on 16 vCPUs (Intel Xeon).", "Our DFT code, HSE06 single point with band edges for the step to the valence-band top (8 atoms, 125 k-points): 23 s on 16 vCPUs (Intel Xeon).", "Its runs, timed or not, include those on the perfect crystal, and the semilocal search for the defect's structures."]}}